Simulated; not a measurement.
{"formula": "C17H13N3O", "space_group": "P-1", "property": "Bader charges", "method": {"name": "r²SCAN+rVV10, with Bader's analysis of the density", "program": "our DFT code", "known_error": "In our tests on over 100 crystals, our DFT code's and VASP's mean charges of an element differed by 0.01 e in the median, and by about 0.3 e at most, in perchlorates, where our DFT code's match a calculation with all the electrons."}, "notes": ["Sites are numbered by element in the order of the structure's list, and are given only where an element's atoms differ by 0.05 e or more.", "A Bader charge is not an oxidation state: in a salt it's usually smaller, and in an alloy it also counts how the atoms share the space.", "Our own script averages the atoms' charges, and gives any maximum of the density on a bond between two like atoms of a non-metal or metalloid to those atoms."], "caution": "The crystal's structure or ground state is in some doubt; see the notes after the results.", "structure": {"cell": {"a": 8.513, "b": 9.245, "c": 9.827, "alpha": 63.95, "beta": 69.65, "gamma": 78.97}, "sites": [["C", "2i", 0.0216, 0.1474, 0.1972], ["C", "2i", 0.0099, 0.2143, 0.5944], ["C", "2i", 0.0372, 0.7985, 0.249], ["C", "2i", 0.0451, 0.2938, 0.7846], ["C", "2i", 0.0655, 0.3066, 0.1415], ["C", "2i", 0.1354, 0.314, 0.4762], ["C", "2i", 0.1521, 0.0702, 0.1155], ["C", "2i", 0.1628, 0.9118, 0.1195], ["C", "2i", 0.1699, 0.3944, 0.6679], ["C", "2i", 0.2218, 0.3239, 0.0281], ["C", "2i", 0.2162, 0.4045, 0.5129], ["C", "2i", 0.2781, 0.867, 0.0035], ["C", "2i", 0.3102, 0.7079, 0.0019], ["C", "2i", 0.349, 0.5035, 0.3946], ["C", "2i", 0.3989, 0.8805, 0.4218], ["C", "2i", 0.4309, 0.722, 0.8633], ["C", "2i", 0.4695, 0.8901, 0.785], ["H", "2i", 0.0079, 0.5998, 0.8235], ["H", "2i", 0.0139, 0.2812, 0.9056], ["H", "2i", 0.0521, 0.8552, 0.4349], ["H", "2i", 0.0945, 0.906, 0.7191], ["H", "2i", 0.1718, 0.3203, 0.3567], ["H", "2i", 0.2371, 0.4604, 0.6963], ["H", "2i", 0.2519, 0.5992, 0.0953], ["H", "2i", 0.2993, 0.4263, 0.9557], ["H", "2i", 0.3069, 0.8506, 0.5384], ["H", "2i", 0.3718, 0.161, 0.9302], ["H", "2i", 0.3568, 0.8502, 0.345], ["H", "2i", 0.4886, 0.6302, 0.8192], ["H", "2i", 0.5185, 0.8162, 0.4322], ["O", "2i", 0.4176, 0.0509, 0.3569], ["N", "2i", 0.2719, 0.1821, 0.0143], ["N", "2i", 0.3832, 0.9758, 0.8659], ["N", "2i", 0.4585, 0.583, 0.2984]], "relaxed_in": "r²SCAN+rVV10", "starting_structure": "a measured one from the Crystallography Open Database"}, "values": {"mean_charges_e": {"C": 0.22, "H": 0.11, "O": -1.16, "N": -1.3}, "charges_of_unlike_sites_e": {"C1": -0.06, "C2": -0.02, "C3": 0.0, "C4": -0.01, "C5": -0.05, "C6": 0.0, "C7": 0.41, "C8": 0.01, "C9": -0.01, "C10": 0.42, "C11": 0.08, "C12": 0.43, "C13": -0.05, "C14": 0.91, "C15": 0.44, "C16": -0.06, "C17": 1.25, "H1": 0.06, "H2": 0.09, "H3": 0.07, "H4": 0.07, "H5": 0.09, "H6": 0.09, "H7": 0.06, "H8": 0.11, "H9": 0.03, "H10": 0.52, "H11": 0.06, "H12": 0.08, "H13": 0.06, "N1": -1.33, "N2": -1.28, "N3": -1.29}, "mean_basin_volumes_Å3": {"C": 10.3, "H": 6.2, "O": 15.2, "N": 16.6}}, "ground_state": {"method": "r²SCAN+rVV10", "program": "our DFT code", "energy_above_hull_meV_per_atom": 252, "magnetic_order": "none"}, "notes_on_the_results": {"notes": ["The remaining notes are on the crystal's structure and ground state.", "Its volume ends 5% smaller than in the measured structure from which it began. The calculation leaves out thermal and zero-point expansion.", "In our tests on crystals of molecules, so narrow a gap in r²SCAN+rVV10 was typically 25 to 40% narrower than HSE06's, which may itself be too narrow."]}, "run_times": {"this_property": ["Our DFT code, r²SCAN+rVV10 single point with Bader charges (68 atoms, 64 k-points): 62 s on 16 vCPUs (Intel Xeon)."]}}